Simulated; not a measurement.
{"title": "H• breaking the C–C back bond of (*C)₃CH, on diamond(111), with one H on each top C atom", "sort": "a radical's attack on a back bond", "process": "chemical etching, by neutral molecules or atoms in a vacuum, with no ions, light or solvent", "equation": "(*C)₃CH + H(g) → (*C)₂CH₂ + *C•", "notation": "A star marks an atom that is bound to the rest of the solid, a dot a dangling bond, and (g) one molecule or atom in the gas.", "surface": "diamond(111), with one H on each top C atom.", "molecules": ["H, hydrogen atom"], "series": [{"series": "A radical breaks one of a surface atom's bonds (the etchant: H; the atom's end groups: H; the atom's bonds to the solid: 3; the atom that the radical attacks: the reacting one; the kind of bond: one to the solid)", "what_changes": "the surface and its site, and where an atom has unlike bonds the one that breaks", "here": "diamond(111), with one H on each top C atom; site 1; (*C)₃CH; bond to *C (a back bond)"}, {"series": "A radical breaks one of a surface atom's bonds (the etchant: H; the surface: diamond(111), with one H on each top C atom; the site: 1; the atom's end groups at first: H; the atom that the radical attacks: the reacting one; the kind of bond: one to the solid; the earlier steps' gas: H₂)", "what_changes": "the number of earlier steps on that atom", "here": "0, (*C)₃CH, bond to *C (a back bond)"}], "method": {"slab": "The slab was cut from the bulk crystal, with 3 bilayers and an H-capped back. The lowest bilayer and its H are held. For this record DFT relaxed all but the 48 held atoms of the slab's 128 (C₉₆H₃₂), in a periodic cell of 10.06 by 10.06 Å at 120° (0.88 nm²) that is 22.5 Å high. The cell's sides and the held atoms' places were set beforehand, with our DFT code, another plane-wave PAW code.", "dft": "Plane-wave PAW DFT in VASP 6.6.1, with a cutoff of 500 eV, a 2×2 mesh of k-points shifted from Γ by 0.5 and 0.5 of a step, Gaussian smearing of 0.01 eV and a dipole correction. Each gas is one molecule in a box, at the same cutoff. The PAW datasets are VASP's C_GW_new and H_GW, whose projectors are applied in real space on slabs. Structures were converged on r²SCAN+rVV10's own forces, to 0.03 eV/Å unless a doubt says otherwise, by our optimiser, in which a learned potential only chooses the next point. Each energy is then a single point from a fresh start, with its total moment held at a whole number. Where a closed shell on a slab had orbitals that polarise easily, or a narrow gap, a start with opposed moments was tried too, and a triplet if that won, if the gap was narrow or, in r²SCAN+rVV10, if one atom had filled and empty levels close together. A molecule with a small gap was tried at other total moments. Other methods began from r²SCAN+rVV10's moments, and on a slab kept an open shell's total. The lowest state is given, and that search can miss a lower one. The values in HSE06-D3(BJ), rev-vdW-DF2 and RPBE are such single points on r²SCAN+rVV10's structures, and not those methods' own minima or saddles. RPBE has no dispersion term, so can put a state that dispersion binds, as it does a large adsorbed molecule, far too high. Short launches in RPBE start each run, seed its spins, and print the charges of r²SCAN+rVV10's orbitals, which they then hold still. Their energies and forces, of which VASP can warn, aren't used. HSE06's exact exchange is on VASP's coarser grid (PRECFOCK = Fast), which by an estimate puts about 1% of such cases off by 0.02 to 0.05 eV, or over 10% of a small value.", "search": "Paths were searched with the potential PET-MAD (PET-MAD-S 1.6, learned from r²SCAN without spin), with D3(BJ) added. From 3 choices of reacting atoms it relaxed 80 poses with the bonds half made, tried to climb from 6 of them to saddles, and drove the bonds from 26 other starts, and found 0 paths. One of the lowest paths was then tried in DFT. Each saddle has a negative curvature in DFT, and was followed down on both sides. A lower path, or another reaction altogether, may exist. Any barrier between the gas and the path's start wasn't searched for in DFT. Beside those counts, a second search from 26 new starts, with another learned potential, offered DFT one further path. The path that is given came from it. Paths that begin after some other reaction were refused. The lowest product was also sought by a second search, from new starts. Products with no other broken bond were also sought from every side of the bond. In a further try DFT led the etchant to the bond along 5 open lines, which PET-MAD had helped to choose. On a line, one of the etchant's atoms was held near points 0.2 Å apart while the rest relaxed roughly, and was then let go. Saddles were sought freely from the humps of any line that ended as asked. Of 5 starts, 4 gave the step's new bonds with no other change, and 1 took the etchant to another atom or bond. That gave no sound path that is over 0.1 eV lower.", "clusters": "A value “on a cluster” is the slab's in HSE06-D3(BJ), plus the named method's less HSE06-D3(BJ)'s on C7H17, which is cut from each structure around the reacting atoms, with H on its 13 cut bonds. A gas is its own cluster. Those runs are PySCF's, all-electron and scalar-relativistic (X2C), with density fitting and no counterpoise correction. The functionals are in x2c-TZVPPall with added diffuse functions, and the VV10 and rVV10 terms are evaluated on densities that were converged without them. CCSD(T) is on restricted Hartree–Fock orbitals in x2c-TZVPPall, with a frozen core, and without the empty natural orbitals that MP2 and HSE06 hardly fill. MP2 adds those orbitals and the step to x2c-QZVPPall with diffuse functions, without extrapolating. Whatever the cluster leaves out, such as most of a molecule's binding by dispersion, stays the hybrid's. As a test of the cut, the change from r²SCAN+rVV10 to HSE06-D3(BJ) in the barrier differs by 0.03 eV between cluster and slab, or 1% of that value. In six steps of deposition, ωB97M-V's values on a cluster lay a mean 0.07 eV (6%) from its values on the whole slab in our DFT code, mostly binding more, and 0.19 eV (25%) for one adsorption.", "zero_point_terms": "They are harmonic, from the vibrations of 11 atoms at and around the reacting bonds, with all the others held. DFT's are from central differences of 0.03 Å, which soften the turning of an X–H, so that a free H₂'s or HF's reads up to about 200i cm⁻¹. "}, "known_errors": ["For five abstractions of H from silanes and germane by H or Br atoms in the gas, whose measured activation energies are 0.03 to 0.22 eV, r²SCAN+rVV10 and HSE06-D3(BJ) gave no barrier, and CCSD(T) on r²SCAN+rVV10's paths was 67% too low, so all missed our mark. The highest step of one atom's removal didn't predict the measured activation energies of eight whole etches of Si and SiO₂, and missed our mark. Three of those, all by halogens or their atoms, had a stage for which no path to a stable product was found, and the other five were off by 0.8 eV on average (about 80%). These checks, and any counts of repeated searches, are from calculations in our DFT code, another code. The quickest 26 of 28 steps that were searched afresh in both codes had the same sort of outcome, though in one a search found only a part of the path. Their r²SCAN+rVV10 barriers and other energies differed by a mean 0.018 eV (under 2%), and by at most 0.05 eV but for two reaction energies (0.13 and 0.28 eV), whose searches probably found different products. The other 2 weren't compared.", "In a random 44 steps with a whole barrier, a harder search from another seed moved that by a mean 0.04 eV (3%), and lowered no highest saddle by over 0.05 eV, but in two it found only a barrier 0.3 or 0.5 eV (5 or 48%) higher. Of eight with a partial or stray path, it lowered one by 1.05 eV (75% of those barriers' mean). Of 11 with no barrier, it gave a saddle in one. ", "Energies are electronic ones, extrapolated to no smearing, with no zero-point, thermal or entropy terms and no spin–orbit coupling. They hold for this slab and coverage, and the slab's size wasn't varied for this case.", "A radical's barrier depends on the side from which it comes, and even a harder search can miss the best side. "], "doubts": ["Semilocal DFT spreads an unpaired electron too widely, which usually lowers a radical's barriers, and can remove them."], "reacting_bonds": {"mechanism_searched": "The radical binds to the reacting C atom, and the bond parts. An attack on the bond's other atom is another step.", "site_and_mechanism": "directly", "bonds_to_form": ["C81–H129"], "bonds_to_break": ["C81–C80"]}, "outcome": "One saddle was found on the path.", "values": [{"quantity": "barrier", "definition": "The energy of the saddle less that of the path's start. That minimum lies above the reactants apart in CCSD(T) on a cluster and ωB97M-V on a cluster, so there the rise from the gas is larger.", "eV": {"r²SCAN+rVV10": 2.17, "CCSD(T) on a cluster": 2.32, "HSE06-D3(BJ)": 2.22, "rev-vdW-DF2": 2.07, "RPBE": 2.15, "ωB97M-V on a cluster": 2.32}, "agreement": "The slab's 3 methods with dispersion span 0.15 eV, or 7% of r²SCAN+rVV10's value.", "zero_point_term_to_add_eV": {"r²SCAN+rVV10": 0.06}}, {"quantity": "saddle's energy from the gas", "definition": "The energy of the saddle less that of the reactants apart. It's negative where the saddle lies below the gas's level.", "eV": {"r²SCAN+rVV10": 2.05, "CCSD(T) on a cluster": 2.36, "HSE06-D3(BJ)": 2.23, "rev-vdW-DF2": 1.93, "RPBE": 2.22, "ωB97M-V on a cluster": 2.39}, "agreement": "The slab's 3 methods with dispersion agree on the sign, and span 0.30 eV, or 15% of r²SCAN+rVV10's value. RPBE, without dispersion, has the same sign as r²SCAN+rVV10.", "zero_point_term_to_add_eV": {"r²SCAN+rVV10": 0.08}}, {"quantity": "reverse barrier", "definition": "The energy of the saddle less that of the path's end.", "eV": {"r²SCAN+rVV10": 0.56, "CCSD(T) on a cluster": 0.64, "HSE06-D3(BJ)": 0.61, "rev-vdW-DF2": 0.41, "RPBE": 0.45, "ωB97M-V on a cluster": 0.7}, "agreement": "The slab's 3 methods with dispersion span 0.20 eV, or 36% of r²SCAN+rVV10's value.", "zero_point_term_to_add_eV": {"r²SCAN+rVV10": -0.21}}, {"quantity": "largest rise", "definition": "Each method's own largest rise from one state to a later one, between the reactants and the products, among the states that it calculated. In r²SCAN+rVV10 it's from the path's start to the saddle.", "eV": {"r²SCAN+rVV10": 2.17, "CCSD(T) on a cluster": 2.36, "HSE06-D3(BJ)": 2.23, "rev-vdW-DF2": 2.07, "RPBE": 2.22, "ωB97M-V on a cluster": 2.39}, "agreement": "The slab's 3 methods with dispersion span 0.16 eV, or 7% of r²SCAN+rVV10's value.", "zero_point_term_to_add_eV": {"r²SCAN+rVV10": 0.06}}, {"quantity": "adsorption energy", "definition": "The energy of the path's start less that of the reactants apart. It's negative where the gas binds, before it reacts. Only places near the reacting sites were searched.", "eV": {"r²SCAN+rVV10": -0.12, "CCSD(T) on a cluster": 0.04, "HSE06-D3(BJ)": 0.0, "rev-vdW-DF2": -0.14, "RPBE": 0.07, "ωB97M-V on a cluster": 0.07}, "agreement": "The slab's 3 methods with dispersion span 0.14 eV, or 117% of r²SCAN+rVV10's value. RPBE, without dispersion, has the opposite sign to r²SCAN+rVV10. CCSD(T) on a cluster has the opposite sign to r²SCAN+rVV10. ωB97M-V on a cluster has the opposite sign to r²SCAN+rVV10.", "zero_point_term_to_add_eV": {"r²SCAN+rVV10": 0.01}}, {"quantity": "reaction energy", "definition": "The energy of the path's end less that of the reactants apart. It's negative where the step releases energy. The product is the minimum in which this path ends, and may not be the lowest.", "eV": {"r²SCAN+rVV10": 1.48, "CCSD(T) on a cluster": 1.72, "HSE06-D3(BJ)": 1.61, "rev-vdW-DF2": 1.52, "RPBE": 1.77, "ωB97M-V on a cluster": 1.69}, "agreement": "The slab's 3 methods with dispersion agree on the sign, and span 0.13 eV, or 9% of r²SCAN+rVV10's value. RPBE, without dispersion, has the same sign as r²SCAN+rVV10.", "zero_point_term_to_add_eV": {"r²SCAN+rVV10": 0.29}}], "rate_constants": {"about": "log₁₀ of rates in s⁻¹ over one saddle at one site, by harmonic transition-state theory. Each takes its method's energies, and r²SCAN+rVV10's quantum vibrations of the atoms that the zero-point terms cover, with those under 50 cm⁻¹ raised to that. The spread is that of the methods with dispersion. It isn't the whole error, since tunnelling, other paths, anharmonic motion and the other atoms' entropy are left out. None is given where a barrier is too low for the theory, or from a molecule that the method binds by under 3kT. They haven't been checked against measurements, and aren't rates of growth or etching.", "tables": [{"of": "From the gas over the saddle. It's for a free site and an ideal gas at 1 Torr, and holds while adsorbed molecules mostly desorb again. None is given where they would mostly fill the site.", "rates": [{"celsius": 25, "log10_per_second": {"r²SCAN+rVV10": -30.6, "CCSD(T) on a cluster": -35.9, "HSE06-D3(BJ)": -33.6, "rev-vdW-DF2": -28.6, "RPBE": -33.6, "ωB97M-V on a cluster": -36.4}, "spread_in_decades": 7.8}, {"celsius": 250, "log10_per_second": {"r²SCAN+rVV10": -15.4, "CCSD(T) on a cluster": -18.4, "HSE06-D3(BJ)": -17.1, "rev-vdW-DF2": -14.2, "RPBE": -17.1, "ωB97M-V on a cluster": -18.7}, "spread_in_decades": 4.5}, {"celsius": 600, "log10_per_second": {"r²SCAN+rVV10": -7.3, "CCSD(T) on a cluster": -9.1, "HSE06-D3(BJ)": -8.3, "rev-vdW-DF2": -6.6, "RPBE": -8.3, "ωB97M-V on a cluster": -9.3}, "spread_in_decades": 2.7}]}, {"of": "From the path's start over the saddle. The molecule can desorb instead, so this doesn't rank gases by how readily they react.", "rates": [{"celsius": 25, "log10_per_second": {"r²SCAN+rVV10": -25.7, "CCSD(T) on a cluster": null, "HSE06-D3(BJ)": null, "rev-vdW-DF2": -24.0, "RPBE": null, "ωB97M-V on a cluster": null}}]}, {"of": "Backwards from the path's end over the saddle.", "rates": [{"celsius": 25, "log10_per_second": {"r²SCAN+rVV10": 6.8, "CCSD(T) on a cluster": 5.5, "HSE06-D3(BJ)": 6.0, "rev-vdW-DF2": 9.4, "RPBE": 8.7, "ωB97M-V on a cluster": 4.5}, "spread_in_decades": 4.9}, {"celsius": 250, "log10_per_second": {"r²SCAN+rVV10": 9.6, "CCSD(T) on a cluster": 8.9, "HSE06-D3(BJ)": 9.1, "rev-vdW-DF2": 11.1, "RPBE": 10.7, "ωB97M-V on a cluster": 8.3}, "spread_in_decades": 2.8}, {"celsius": 600, "log10_per_second": {"r²SCAN+rVV10": 11.2, "CCSD(T) on a cluster": 10.7, "HSE06-D3(BJ)": 10.9, "rev-vdW-DF2": 12.1, "RPBE": 11.8, "ωB97M-V on a cluster": 10.4}, "spread_in_decades": 1.7}]}]}, "notes": ["A separate search over sites and conformers found no product of this equation alone that lies more than 0.05 eV below this path's."], "states": {"about": "All of these are r²SCAN+rVV10's, unless a key names another method. An atom's number is its place in the cell, and a bonded neighbour is any atom within about 1.3 times the sum of the covalent radii, which at a saddle can be a mere contact. Energies count from the surface before the step, with any arriving gas far away. An imaginary wavenumber is from DFT's curvature along a direction that the optimiser's model gave, so its size is roughly a lower limit. Stiff vibrations are the harmonic ones above 1300 cm⁻¹, of the atoms around the reacting bonds alone. An atom's moment is that within its Voronoi cell. A slab's gap and edges are those of the whole thin slab at its k-points, surface states and underside included, so they aren't the material's own. Those points omit Γ, so they can overstate even the slab's gap, and serve only to compare states. The dipole is the whole cell's, and is positive where its positive end is on top. Bader's charges are from VASP's smooth valence density, in basins that critic2 found, and in tests lay up to 0.23 e from those of our DFT code (about 6% of Si's, and 10% of H's). ", "in_order": [{"state": "the surface before the step", "is": "a minimum", "lengths_Å": {"C81–C80": 1.53}, "stiff_vibrations_per_cm": [1305, 1318, 1353, 2921, 2921, 2930], "bonded_neighbours_Å": {"C80": "C81 1.53, C96 1.53, C84 1.53, C52 1.55", "C81": "H113 1.11, C80 1.53, C65 1.53, C77 1.53"}, "bader_charges_e": {"C80": 0.01, "C81": 0.02}, "gap_eV": {"r²SCAN+rVV10": 3.38, "HSE06-D3(BJ)": 3.75}, "band_edges_from_the_vacuum_eV": {"r²SCAN+rVV10": {"highest_filled": -3.98, "lowest_empty": -0.59}, "HSE06-D3(BJ)": {"highest_filled": -4.41, "lowest_empty": -0.66}}, "dipole_e_Å": -0.03}, {"state": "the arriving gas", "is": "an atom of H", "bonded_neighbours_Å": {"H129": "none"}, "bader_charges_e": {"H129": 0.0}, "moments_muB": {"molecule": 1.0, "H129": 1.0}}, {"state": "the path's start", "is": "a minimum", "energy_eV": -0.12, "lengths_Å": {"C81–H129": 2.73, "C81–C80": 1.53}, "stiff_vibrations_per_cm": [1307, 1343, 2629, 2922, 2928], "bonded_neighbours_Å": {"C80": "C81 1.53, C96 1.53, C84 1.53, C52 1.55", "C81": "H113 1.13, C77 1.53, C80 1.53, C65 1.53", "H129": "none"}, "bader_charges_e": {"C80": 0.01, "C81": -0.02, "H129": -0.06}, "moments_muB": {"cell": 1.0, "H129": 0.83}, "gap_eV": {"r²SCAN+rVV10": 1.13, "HSE06-D3(BJ)": 2.15}, "dipole_e_Å": -0.14}, {"state": "the saddle", "is": "a saddle", "energy_eV": 2.05, "lengths_Å": {"C81–H129": 1.33, "C81–C80": 1.83}, "angles_deg": {"C80–C81–H129": 152}, "imaginary_wavenumber_per_cm": 1211, "stiff_vibrations_per_cm": [1322, 1342, 1670, 2714, 2895, 2902], "bonded_neighbours_Å": {"C80": "C52 1.50, C96 1.51, C84 1.51, C81 1.83", "C81": "H113 1.11, H129 1.33, C77 1.54, C65 1.54, C80 1.83", "H129": "C81 1.33"}, "bader_charges_e": {"C80": -0.02, "C81": -0.1, "H129": -0.05}, "moments_muB": {"cell": 1.0, "H129": 0.36, "C80": 0.35, "H113": 0.13}, "gap_eV": {"r²SCAN+rVV10": 1.72, "HSE06-D3(BJ)": 2.28}, "dipole_e_Å": -0.09}, {"state": "the path's end", "is": "a minimum", "energy_eV": 1.48, "lengths_Å": {"C81–H129": 1.1, "C81–C80": 2.26}, "stiff_vibrations_per_cm": [1359, 1364, 1377, 1581, 2874, 2900, 2907, 3202], "bonded_neighbours_Å": {"C80": "C52 1.47, C96 1.48, C84 1.48", "C81": "H113 1.08, H129 1.10, C65 1.54, C77 1.54", "H129": "C81 1.10"}, "bader_charges_e": {"C80": -0.06, "C81": 0.07, "H129": -0.05}, "moments_muB": {"cell": 1.0, "C80": 0.66}, "gap_eV": {"r²SCAN+rVV10": 2.22, "HSE06-D3(BJ)": 2.57}, "dipole_e_Å": -0.04}]}, "structures": {"about": "Positions in Å of the reacting groups and the atoms that hold them, with the vacuum along +z. The minima and saddles are r²SCAN+rVV10's. The slab is periodic in its plane, so two bonded atoms may be printed a cell apart.", "the path's start": "C52 1.26 3.63 9.67; C65 2.52 5.81 11.21; C77 0.00 5.81 11.21; C80 1.26 3.63 11.22; C81 1.26 5.08 11.69; C84 2.52 2.90 11.70; C96 0.00 2.90 11.70; H113 1.25 5.09 12.82; H129 1.01 5.52 14.38", "the saddle": "C52 1.26 3.63 9.65; C65 2.53 5.83 11.27; C77 -0.01 5.83 11.27; C80 1.26 3.55 11.15; C81 1.26 5.22 11.90; C84 2.51 2.90 11.68; C96 0.01 2.90 11.68; H113 1.26 4.55 12.79; H129 1.26 6.05 12.95", "the path's end": "C52 1.26 3.61 9.64; C65 2.52 5.86 11.30; C77 -0.01 5.86 11.30; C80 1.26 3.42 11.10; C81 1.26 5.45 12.08; C84 2.51 2.88 11.67; C96 0.00 2.88 11.67; H113 1.26 4.50 12.58; H129 1.26 6.10 12.98"}, "run_times": ["search for the step's paths with the learned potential PET-MAD and D3(BJ) (129 atoms): 4,304 s on 16 vCPUs (AMD EPYC).", "starts for a second search with the learned potential PET-MAD and D3(BJ) (129 atoms): 233 s on 8 vCPUs (AMD EPYC).", "searches for saddles and their ends with a learned potential, and not DFT (129 atoms): 16 s on one shared H100.", "single points on a second search's paths with the learned potential PET-MAD and D3(BJ) (129 atoms): 33 s on 4 vCPUs (AMD EPYC).", "search for the lowest product with the learned potential PET-MAD and D3(BJ) (129 atoms): 311 s on 16 vCPUs (AMD EPYC).", "first guesses at the step's saddles with the learned potential PET-MAD and D3(BJ) (129 atoms): 285 s on 16 vCPUs (AMD EPYC).", "relaxations with a learned potential, and not DFT (129 atoms): 9 s on one shared H100.", "checks of the proposed structures with the learned potential PET-MAD and D3(BJ) (129 atoms): 17 s on 8 vCPUs (AMD EPYC).", "search for open lines to the bond with the learned potential PET-MAD and D3(BJ) (129 atoms): 414 s on 16 vCPUs (AMD EPYC).", "search for an intact product with the learned potential PET-MAD and D3(BJ) (129 atoms): 355 s on 16 vCPUs (Intel Xeon).", "single points of a molecule or a capped cluster in HSE06-D3(BJ), ωB97M-V, r²SCAN+rVV10, in a triple-zeta basis, in PySCF, 5 runs (1 to 24 atoms): 7 to 351 s each on 8 vCPUs (Intel Xeon).", "CCSD(T) of a molecule or a capped cluster in a triple-zeta basis, with MP2 in a quadruple-zeta one, in PySCF, 2 runs (1 to 23 atoms): 4 to 444 s each on 8 vCPUs (AMD EPYC, Intel Xeon).", "CCSD(T) of a molecule or a capped cluster in a triple-zeta basis, with MP2 in a quadruple-zeta one, in PySCF, 3 runs (24 atoms): 1,999 to 2,276 s each on 16 vCPUs (AMD EPYC, Intel Xeon)."]}